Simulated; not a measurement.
{"formula": "Ni3Ge", "space_group": "Pm-3m", "property": "dilute substitutional solute", "of": {"solute": "Ca"}, "method": {"name": "r²SCAN supercell, relaxed in a fixed cell and corrected for its strain", "program": "dft", "known_error": "In pure non-magnetic metals, plain r²SCAN missed 22 measured heats of solution by 0.13 eV on average and up to 0.5, 32 changes of volume by 0.6 Å³ and up to 3.8, with transition metals' the worst, and 18 bindings with a vacancy by 0.07 eV and up to 0.2, and all three heats at saturation were 0.3 to 0.7 eV too high; no compound was checked."}, "notes": ["One atom of Ca took the place of one of Ge or Ni in a supercell of 64 atoms that repeats every 10.0 Å, and the atoms were relaxed in the fixed cell. Each of two unlike sites was calculated.", "No site between the atoms was calculated. Each relaxation kept its starting symmetry, so a lower form with less would have been missed. Zero-point motion and the entropy of vibrations are left out."], "caution": "The crystal's structure or ground state is in some doubt; see the notes after the results.", "structure": {"cell": {"a": 3.533}, "sites": [["Ni", "3c", 0, 0.5, 0.5], ["Ge", "1a", 0, 0, 0]], "relaxed_in": "r²SCAN", "starting_structure": "a calculated one from the Materials Project"}, "values": {"replaces": "Ge", "heat_of_solution_from_its_element_eV": 1.42, "chemical_potential_of_the_replaced_atom_for_that_heat_from_its_element_eV": -0.98, "heat_of_solution_at_saturation_eV": 2.39, "change_of_volume_Å3_per_solute_atom": 9.3}, "ground_state": {"method": "r²SCAN", "program": "dft", "energy_above_hull_meV_per_atom": 0, "magnetic_order": "none"}, "notes_on_the_results": {"notes": ["Its heat of solution on Ge is 1.42 eV, counted from fcc Ca (space group Fm-3m). That is for the growth of the host that favours the solute most, with a chemical potential, counted from the element at 0 K, of −0.98 eV for Ge, in equilibrium with elemental Ni. It would be 2.23 eV on Ni, in the growth that favours each. So those differences aren't site preferences. In a growth in which the host is poorest in Ge, the Ca prefers the site of Ge to that of Ni by 1.00 eV. In a growth in which the host is poorest in Ni, the Ca prefers the site of Ge to that of Ni by 0.22 eV. At saturation the heat on Ge is 2.39 eV, with chemical potentials, counted from the elements at 0 K, of −0.96 eV for Ca and −0.98 eV for Ge, in equilibrium with elemental Ni and solid Ca₅Ni₁₇Ge₈ from the Materials Project. The higher that is, the less dissolves.", "Relaxing moves the nearest atoms: 12 Ni by 0.10 Å outwards on average. By the cell's stress and the host's bulk modulus, each atom of Ca would swell the crystal by 9.3 Å³, or 84% of a mean atom's volume. For the fixed cell's strain, 0.05 eV has been taken off its energy there. For so large a misfit, larger cells changed the heats by up to 0.2 eV in our tests. The Ca itself has next to no moment. The cell has a net moment of 3.59 μB. The heat is that of this magnetic state, though a real metal may screen such moments, and the functional may overstate them.", "The remaining notes are on the crystal's structure and ground state.", "Learned potentials relaxed some other structures of this formula and put them higher, and DFT didn't calculate them, so one may still be lower."]}, "run_times": {"this_property": ["Choice of a supercell: 2 s on 16 vCPUs (AMD EPYC).", "r²SCAN single point, 3 runs (4 atoms, 3,456 k-points): 6 to 10 s each on 4 vCPUs (AMD EPYC), summing to 23 s.", "r²SCAN single point, 4 runs (64 atoms): from 34 s (3×3×3 k-mesh, spin-polarised) to 1.9 min (6×6×6 k-mesh, spin-polarised) on 16 vCPUs (AMD EPYC), summing to 5.1 min.", "r²SCAN relaxation in a fixed cell, 5 runs (64 atoms, 3×3×3 k-mesh): from 27 s (4 steps) to 39 s (5 steps) on 16 vCPUs (AMD EPYC), summing to 2.9 min.", "Together these used 2.2 vCPU-hours.", "Its runs, timed or not, include those on the perfect crystal, but not any shared ones behind its elements' energies and its competing phases."]}}